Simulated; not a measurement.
{"formula": "CuMnSnS4", "space_group": "Imma", "property": "Bader charges", "method": {"name": "r²SCAN, with Bader's analysis of the density", "program": "our DFT code", "known_error": "In our tests on over 100 crystals, our DFT code's and VASP's mean charges of an element differed by 0.01 e in the median, and by about 0.3 e at most, in perchlorates, where our DFT code's match a calculation with all the electrons."}, "notes": ["A Bader charge is not an oxidation state: in a salt it's usually smaller, and in an alloy it also counts how the atoms share the space.", "Our own script averages the atoms' charges, and gives any maximum of the density on a bond between two like atoms of a non-metal or metalloid to those atoms.", "Electrons between the atoms, as in an electride, count as an atom's unless the density has a maximum there.", "The values leave out spin–orbit coupling.", "The remaining notes are on the crystal's structure and ground state.", "Without a U, r²SCAN can turn an insulating sulfide or selenide with moments into a metal, as r²SCAN did GaV₄S₈ in our tests, though most such metals had no gap in HSE06 either.", "r²SCAN can give a metal moments that are too large, or that the real one lacks, and can choose the wrong order."], "values": {"mean_charges_e": {"Cu": 0.62, "Mn": 1.33, "Sn": 1.68, "S": -0.91}, "mean_basin_volumes_Å3": {"Cu": 14.2, "Mn": 10.3, "Sn": 14.4, "S": 24.0}}, "structure": {"cell": {"a": 7.166, "b": 7.311, "c": 10.295}, "sites": [["Cu", "4e", 0, 0.25, 0.6369], ["Mn", "4c", 0.25, 0.25, 0.25], ["Sn", "4a", 0, 0, 0], ["S", "8h", 0, 0.0164, 0.248], ["S", "8i", 0.2494, 0.25, 0.4942]], "relaxed_in": "r²SCAN", "starting_structure": "a calculated one from the Alexandria database"}, "ground_state": {"method": "r²SCAN", "program": "our DFT code", "energy_above_hull_meV_per_atom": 3, "magnetic_order": "ferromagnetic"}, "run_times": {"this_property": ["Our DFT code, r²SCAN single point with Bader charges (14 atoms, 7×7×7 k-mesh, spin-polarised): 42 s on 16 vCPUs (AMD EPYC)."]}}